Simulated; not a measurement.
{"formula": "BiSCl", "space_group": "Pnma", "property": "refractive index and optical absorption", "method": {"name": "r²SCAN+rVV10 by independent particles, moved to HSE06's gap, without excitons, local fields, phonons or spin–orbit coupling", "program": "dft", "known_error": "In our tests on 54 crystals with direct gaps over 1.2 eV, it missed the refractive index measured below the gap by 3% on average, while Abbe numbers were about a quarter too high, and absorption near the edge was often only half the measured."}, "notes": ["If p, d or f levels of Bi form a band edge, spin–orbit coupling mixes them, which can brighten a weak or forbidden transition, though not one that parity forbids, and can shrink the spread between polarisations.", "The onsets share the error of HSE06's gap. In our tests on 56 compounds of Tl, Pb or Bi, HSE06 without spin–orbit coupling missed the measured gap by 0.5 eV on average, and was usually too wide.", "Coordinates of k are in the reciprocal axes of the conventional cell.", "The remaining notes are on the crystal's structure and ground state.", "A crystal with this formula and space group has been made, but this one began from another, predicted structure, and needn't have the same arrangement of atoms.", "Without spin–orbit coupling, the gap in r²SCAN+rVV10 of a compound of Pb, Bi or Po can be far wider than the real one, as it is in PbTe and Bi₂Te₃.", "With spin–orbit coupling a gap in r²SCAN+rVV10 is usually too narrow, so it needn't be nearer the real one than the gap without."], "caution": "Some of these results are doubtful; see the notes after them.", "structure": {"cell": {"a": 10.627, "b": 4.066, "c": 7.447}, "sites": [["Bi", "4c", 0.1464, 0.25, 0.1012], ["S", "4c", 0.3962, 0.25, 0.3662], ["Cl", "4c", 0.3823, 0.25, 0.8767]], "relaxed_in": "r²SCAN+rVV10", "starting_structure": "a calculated one from the Open Quantum Materials Database"}, "values": {"refractive_index_at_long_wavelengths": 2.65, "electronic_permittivity": 7.05, "refractive_index_at_589_nm": 2.88, "refractive_index_at_589_nm_by_polarisation": {"along a": 2.95, "along b": 2.89, "along c": 2.8}, "birefringence_at_long_wavelengths": 0.093, "birefringence_at_589_nm": 0.15, "abbe_number": null, "onset_of_direct_absorption_at_1_per_μm_eV": 2.81, "onset_above_band_gap_eV": 0.23, "onset_of_direct_absorption_at_10_per_μm_eV": 3.24, "direct_absorption_at_589_nm_per_μm": 0, "efficiency_of_an_ideal_solar_cell_0.5_μm_thick_by_direct_absorption_percent": 7.2}, "ground_state": {"method": "r²SCAN+rVV10", "program": "dft", "energy_above_hull_meV_per_atom": 8, "magnetic_order": "none"}, "notes_on_the_results": {"notes": ["Every transition is moved up by 0.42 eV, which makes the least direct gap 2.62 eV, as in HSE06. The band gap in HSE06 is 2.58 eV, and without phonons nothing is absorbed between the two.", "The transition across r²SCAN+rVV10's least direct gap, at a point near k = (0, 0, 0.18), is forbidden or nearly so: its Kane energy 2|p|²/m is under 0.01 eV. The first transition at that point whose mean Kane energy is 1 eV or more lies 0.58 eV higher.", "Some polarisation reaches 1 per μm at 2.77 eV, and at 2.96 eV all of them do, a spread of 0.19 eV. By axis, it is first reached at 2.77 eV along a, 2.96 eV along b and 2.81 eV along c.", "Up to 10 eV, the mean ε₂, smoothed by 0.1 eV, has a peak of 15 at 5.3 eV.", "The mean index rises by 0.2190 from 656 to 486 nm, for an Abbe number of 8.6, which doesn't count, since the crystal absorbs at or near those wavelengths.", "Sunlight (AM1.5G) offers 5.3 mA/cm² above the band gap of 2.58 eV, of which a film 500 nm thick on a mirror, with no reflection at its front, absorbs 3.5. With only the radiative loss of a perfect absorber with that gap, a film's efficiency would be 7.2%.", "Spin–orbit coupling, which is left out, narrows the least direct gap by 0.78 eV, and may move the onsets by as much. The absorption at 589 nm could then be much stronger. A solar cell's efficiency could be far from this one.", "The remaining notes are on the crystal's structure and ground state.", "The crystal's relaxation moved far from the starting structure.", "The crystal lies 8 meV per atom above another structure of this formula, a measured one (COD 8103601) in space group Pnma too but with its atoms arranged differently."]}, "run_times": {"this_property": ["HSE06 single point with band energies (12 atoms, 32 k-points, bands at 3 k-points): 9 s on 16 vCPUs (AMD EPYC).", "r²SCAN+rVV10 single point with independent-particle optics (12 atoms, 60 k-points, 30-point k-mesh for the optics, 114 bands, k·p interpolation between the k-points): 45 s on 4 vCPUs (Intel Xeon).", "r²SCAN+rVV10 single point with independent-particle optics (12 atoms, 60 k-points, 1 k-point for the optics, 22 empty bands): 27 s on 4 vCPUs (Intel Xeon).", "Together these used 7.2 vCPU-minutes."]}}